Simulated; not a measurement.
{"formula": "AgAu5In2", "space_group": "Pbam", "property": "electric field gradients and quadrupole couplings", "method": {"name": "r²SCAN", "program": "dft", "known_error": "These runs use's own PAW data, which differ from the ground state's."}, "notes": ["The gradients are for atoms at rest. Vzz is the tensor's principal value of largest size. A coupling is the size of eQVzz/h, for the isotope's tabulated quadrupole moment Q (Stone, IAEA, INDC(NDS)-0833, 2021). A site's number counts its element's sites in the structure's order.", "Spin–orbit coupling is left out, which can move the gradients at and beside Au and In. In our tests it moved some heavy elements' by next to nothing, and Bi's in Bi₂Se₃ by over half."], "caution": "Some of these results are doubtful; see the notes after them.", "values": {"sites": {"Ag": {"Vzz_1e21_V_per_m2": -3.63, "asymmetry": 0.69}, "Au1": {"Vzz_1e21_V_per_m2": -7.94, "asymmetry": 0.32, "Vzz_axis": "at 31° to its shortest bond (to Au)", "isotope": "197Au", "quadrupole_coupling_size_MHz": 105, "highest_NQR_line_MHz": 53.4}, "Au2": {"Vzz_1e21_V_per_m2": -7.18, "asymmetry": 0.28, "Vzz_axis": "at 35° to its shortest bond (to Au)", "isotope": "197Au", "quadrupole_coupling_size_MHz": 94.9, "highest_NQR_line_MHz": 48.1}, "Au3": {"Vzz_1e21_V_per_m2": -8.46, "asymmetry": 0.42, "Vzz_axis": "along c", "isotope": "197Au", "quadrupole_coupling_size_MHz": 112, "highest_NQR_line_MHz": 57.6}, "In": {"Vzz_1e21_V_per_m2": null}}}, "structure": {"cell": {"a": 5.842, "b": 11.726, "c": 4.3}, "sites": [["Ag", "2a", 0, 0, 0], ["Au", "2c", 0, 0.5, 0], ["Au", "4g", 0.0118, 0.251, 0], ["Au", "4h", 0.2305, 0.8798, 0.5], ["In", "4h", 0.2352, 0.6283, 0.5]], "relaxed_in": "r²SCAN", "starting_structure": "a calculated one from the Alexandria database"}, "ground_state": {"method": "r²SCAN", "program": "dft", "energy_above_hull_meV_per_atom": 42, "magnetic_order": "none"}, "notes_on_the_results": {"notes": ["In 10²¹ V/m², Vzz comes out as −0.28 (asymmetry 0.44) at In. That isn't given as a value, since it changes much with the k-points.", "At Au1, a coarser mesh of k-points changes the gradient by 6%.", "At Au3, a coarser mesh of k-points changes the gradient by 8%.", "By Löwdin's projections in the DFT code, Au1's d orbitals hold 9.73 electrons, and dxy + dx²−y² − (dxz + dyz)/2 − dz² is −0.04, with z along the axis of Vzz; Au2's d orbitals hold 9.73 electrons, and dxy + dx²−y² − (dxz + dyz)/2 − dz² is −0.04, with z along the axis of Vzz; Au3's d orbitals hold 9.73 electrons, and dxy + dx²−y² − (dxz + dyz)/2 − dz² is −0.05, with z along the axis of Vzz. These counts move charge from anions to cations, so they compare only between sites with like neighbours, and to about 0.03 electron. A positive imbalance makes Vzz more positive, but uneven p orbitals, which aren't counted, often outweigh it.", "The gradient at Au1, Au2 and Au3 is less sure than the known error says. Those of linear gold(I) were 11 to 38% too small, and those of square-planar gold(III) up to 1.9 mm/s off, most of all where the measured one is near zero.", "At Ag, a coarser mesh of k-points may change the gradient by up to a quarter, or by 0.04 × 10²¹ V/m² where it is small."]}, "run_times": {"this_property": ["r²SCAN single point with electric field gradients (16 atoms, 616 k-points): 1.8 min on 4 vCPUs (Intel Xeon).", "r²SCAN single point with electric field gradients on a coarser k-mesh as a check (16 atoms, 288 k-points): 1.8 min on 4 vCPUs (Intel Xeon).", "r²SCAN single point (16 atoms, 288 k-points): 14 s on 16 vCPUs (AMD EPYC).", "Together these used 18 vCPU-minutes."]}}